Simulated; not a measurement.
{"formula": "CaAg3Zn2", "space_group": "Cmcm", "property": "orbital make-up of the electronic states", "method": {"name": "r²SCAN, with Löwdin's projections of the states", "program": "our DFT code", "known_error": "In our tests on 61 crystals, our DFT code and VASP agreed within 0.05 eV on a centre and 1 point on a share nine times in ten, but another choice of orbitals often changes a share by 10 to 60% of itself, and typically moves a centre by 0.1 eV, or by 0.3 for an early metal's d and 0.7 for a metal's p."}, "notes": ["Our DFT code projects the states on free atoms' orbitals, made orthogonal by Löwdin's method, and our own script averages over energy, so counts and shares are approximate.", "A shell's centre is the mean energy of the middle 80% of its filled states, over all its element's atoms, and its marks are the means around their 10% and 90% points. Its count includes its share of the bonds, so a formally empty shell has one too.", "In our tests against measurement (in arXiv:1505.05245 and arXiv:2007.11150), r²SCAN put the d states of Zn and Cd 1.6 to 3.2 eV too high.", "Energies are from the Fermi level, and states are counted down to −12 eV, or −17 for Zn 3d. A shell may have gaps between its marks, so its centre is a mean and needn't be a level. Weight in a distant band can pull a mark far out, and the centre too.", "Densities of states are of both spins, and are converged to about 5%, except beside narrow peaks and in dips. Those at the Fermi level are averaged over about 0.1 eV, so beside a steep edge they take in its tail.", "The empty d shell of Ca is projected on for the shares, and not for the counts.", "The d shell of Ca is wide enough to take in part of the neighbours' states, so its weight at the Fermi level can be too high."], "caution": "Some of these results are doubtful; see the notes after them.", "values": {"filled_shells": {"Ag 4d": {"electrons_per_atom": 9.9, "centre_eV": -5.15, "lower_mark_eV": -6.3, "upper_mark_eV": -4.2}, "Zn 3d": {"electrons_per_atom": 10.0, "centre_eV": -7.59, "lower_mark_eV": -8.0, "upper_mark_eV": -6.8}}, "states_at_the_fermi_level_per_eV_per_atom": 0.37, "mean_states_per_eV_per_atom_in_ranges_from_the_fermi_level": {"−1.5 to 0 eV": 0.31, "−0.3 to 0 eV": 0.34, "0 to 0.3 eV": 0.38, "0 to 1.5 eV": 0.38}, "shares_at_the_fermi_level_percent": {"Ca 3d": 23, "Ag 4d": 5, "Zn 3d": 1, "the rest": 72}, "states_at_the_fermi_level_per_eV_per_atom_of_its_element": {"Ca 3d": 0.5, "Ag 4d": 0.033, "Zn 3d": 0.007}}, "structure": {"cell": {"a": 10.084, "b": 9.01, "c": 5.235}, "sites": [["Ca", "4c", 0, 0.1786, 0.25], ["Ag", "4c", 0, 0.5454, 0.25], ["Ag", "8g", 0.1865, 0.767, 0.25], ["Zn", "8e", 0.2661, 0, 0]], "relaxed_in": "r²SCAN", "starting_structure": "a calculated one from the Alexandria database"}, "ground_state": {"method": "r²SCAN", "program": "our DFT code", "energy_above_hull_meV_per_atom": 36, "magnetic_order": "none"}, "notes_on_the_results": {"notes": ["Within 1.5 eV of the Fermi level the density of states, per eV and atom and averaged over about 0.1 eV, is highest (0.42) at +1.20 eV. Within 1.5 eV of the Fermi level it is lowest (0.23) at −0.65 eV.", "The rest of the states lies in shells that aren't named, such as most elements' outer s, or in no orbital, as between the atoms. At the Fermi level it is so large that the named shells are a poor description. Most metals' empty p shells aren't projected on, so their neighbours' counts and shares take in part of that weight."]}, "run_times": {"this_property": ["Our DFT code, r²SCAN single point with density of states, 2 runs (12 atoms, 252 k-points, 1,300-point k-mesh for the density of states): 22 to 59 s each on 16 vCPUs.", "Of these, the runs added for the analysis of the shells (methods run: r²SCAN) used 5.9 vCPU-minutes.", "Of these, the runs added for the analysis of the Fermi level (methods run: r²SCAN) used 16 vCPU-minutes.", "A calculation may also rest on runs that weren't added for it."]}}